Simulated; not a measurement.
{"formula": "C24H22ClNO3", "space_group": "P1", "property": "spin–orbit splittings at the band edges", "method": {"name": "r²SCAN with spin–orbit coupling", "program": "dft", "known_error": "In our tests on 11 semiconductors with no atom heavier than tellurium, r²SCAN's split-off energies were typically 5% under the measured ones (in Carrier and Wei, arXiv:cond-mat/0403409), while its gaps are usually too narrow, and its spin splittings have had only one test against measurement (Sakano et al., arXiv:1205.3005)."}, "notes": ["The bands, and so the gap, were made self-consistent with spin–orbit coupling, with no atom moved.", "Coordinates of k are in the reciprocal axes of the conventional cell.", "The remaining notes are on the crystal's structure and ground state.", "In a crystal of molecules, the gap in r²SCAN+rVV10 was typically 35 to 45% narrower than by G₀W₀ in our tests."], "structure": {"cell": {"a": 6.294, "b": 8.864, "c": 9.443, "alpha": 107.01, "beta": 104.85, "gamma": 96.55}, "sites": [["C", "1a", 0, 0, 0], ["C", "1a", 0.0115, 0.194, 0.4816], ["C", "1a", 0.0375, 0.4897, 0.3783], ["C", "1a", 0.0594, 0.3498, 0.2548], ["C", "1a", 0.0794, 0.9137, 0.1217], ["C", "1a", 0.1871, 0.7824, 0.519], ["C", "1a", 0.1908, 0.1002, 0.9834], ["C", "1a", 0.2314, 0.6274, 0.4708], ["C", "1a", 0.2246, 0.3678, 0.1886], ["C", "1a", 0.24, 0.7256, 0.938], ["C", "1a", 0.2541, 0.816, 0.0901], ["C", "1a", 0.2825, 0.2569, 0.0655], ["C", "1a", 0.3608, 0.9149, 0.6038], ["C", "1a", 0.391, 0.6276, 0.907], ["C", "1a", 0.4239, 0.8046, 0.2121], ["C", "1a", 0.4527, 0.6065, 0.515], ["C", "1a", 0.5811, 0.8932, 0.6439], ["C", "1a", 0.5593, 0.6204, 0.0314], ["C", "1a", 0.5768, 0.7068, 0.1837], ["C", "1a", 0.6261, 0.7391, 0.6014], ["C", "1a", 0.8192, 0.0909, 0.0411], ["C", "1a", 0.8344, 0.3078, 0.6675], ["C", "1a", 0.885, 0.2007, 0.21], ["C", "1a", 0.9607, 0.0948, 0.3131], ["H", "1a", 0.0154, 0.7983, 0.4849], ["H", "1a", 0.1082, 0.7296, 0.8402], ["H", "1a", 0.2857, 0.105, 0.3096], ["H", "1a", 0.268, 0.0397, 0.8979], ["H", "1a", 0.3314, 0.4866, 0.2325], ["H", "1a", 0.3259, 0.0353, 0.6342], ["H", "1a", 0.3768, 0.557, 0.7888], ["H", "1a", 0.4239, 0.3094, 0.0374], ["H", "1a", 0.4352, 0.8708, 0.3309], ["H", "1a", 0.49, 0.4873, 0.4823], ["H", "1a", 0.7176, 0.9969, 0.7069], ["H", "1a", 0.7055, 0.6952, 0.2788], ["H", "1a", 0.6684, 0.0016, 0.0194], ["H", "1a", 0.6651, 0.2906, 0.6762], ["H", "1a", 0.7965, 0.72, 0.6311], ["H", "1a", 0.7357, 0.2399, 0.2347], ["H", "1a", 0.7735, 0.1611, 0.9641], ["H", "1a", 0.8151, -0.0014, 0.2836], ["H", "1a", 0.8885, 0.4303, 0.6704], ["H", "1a", 0.9532, 0.2839, 0.7612], ["H", "1a", 0.9194, 0.9031, 0.889], ["H", "1a", 0.9285, 0.8278, 0.1067], ["O", "1a", 0.195, 0.2681, 0.5691], ["O", "1a", 0.8205, 0.1954, 0.5189], ["O", "1a", 0.8577, 0.4948, 0.4072], ["N", "1a", 0.1436, 0.0208, 0.2813], ["Cl", "1a", 0.756, 0.5026, 0.9972]], "relaxed_in": "r²SCAN+rVV10", "starting_structure": "a measured one from the Crystallography Open Database"}, "values": {"r²SCAN_gap_without_the_coupling_eV": 2.67, "r²SCAN_gap_with_the_coupling_eV": 2.67, "valence_top_at": "near k = (0.13, 0, 0.25)", "conduction_bottom_at": "near k = (0.35, −0.27, 0.21)", "valence_spin_splitting_meV": 0, "conduction_spin_splitting_meV": 0}, "ground_state": {"method": "r²SCAN+rVV10", "program": "dft", "energy_above_hull_meV_per_atom": 228, "magnetic_order": "none"}, "notes_on_the_results": {"notes": ["Without the coupling, neither edge is a threefold level that lies clear of the other bands, so no split-off energy is given.", "Spins at the valence edge: the band's two branches lie within 1 meV of each other. The edge lies 0.190 Å⁻¹ from the zone-boundary point k = (0, 0, 0.5), where time reversal makes them meet, and 4.0 meV higher than the band there. That is more than the splitting, so the edge has been moved by something else, and no linear coefficient describes it.", "Spins at the conduction edge: the band's two branches lie within 1 meV of each other. The edge is a valley away from the k-points at which time reversal makes them meet, so it has no linear coefficient.", "The remaining notes are on the crystal's structure and ground state.", "Its volume ends 7% smaller than in the measured structure from which it began. The calculation leaves out thermal and zero-point expansion."]}, "run_times": {"this_property": ["r²SCAN single point, 2 runs (51 atoms): 17 s (36 k-points) and 18 s (96 k-points) on 16 vCPUs (AMD EPYC).", "r²SCAN single point with band energies, 2 runs (51 atoms, 36 k-points): 16 s (bands at 69 k-points) and 60 s (bands at 46 k-points) on 16 vCPUs.", "r²SCAN+SOC single point with band energies (51 atoms, 36 k-points, with a search for the band edges over many further k-points): 2.3 min on 16 vCPUs (AMD EPYC).", "Together these used 67 vCPU-minutes."]}}